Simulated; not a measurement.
{"material": "amorphous Mg₃₅Si₃₀B₂₇Al₈ oxynitride with 20% N", "nominal_atomic_percent": {"Al": 3.42, "B": 11.53, "Mg": 14.95, "N": 11.46, "O": 45.83, "Si": 12.82}, "how_its_cells_were_made": "The learned potential PET-MAD-S 1.6 cooled 6 melts of about 101 atoms (starting temperature 3400 to 4100 K) at 94 to 110 K/ps, with its pressure corrected to DFT's, to 45% of their starting temperature, and then to 300 K in a few ps. VASP, in r²SCAN+rVV10 without spin, then relaxed each glass's atoms and volume at 0 K. Springs kept the hot anions from pairing. So fast a quench leaves more disorder than a real glass has, and the composition may really crystallise or unmix.", "caution": "Some of these results are doubtful; see the notes after them.", "cell": "Number 4 of 6. One cell's values scatter about the glass's.", "atoms_in_the_cell": {"Al": 4, "B": 11, "Mg": 15, "N": 11, "O": 45, "Si": 12}, "structure": {"method": "A learned potential's quench, last relaxed in r²SCAN+rVV10 by our DFT code.", "cubic_cell_side_angstrom": 10.683, "positions_angstrom": {"Al": [[0.47, 1.98, 3.12], [6.41, 8.82, 6.3], [7.82, 9.45, 3.4], [7.97, 2.84, 1.18]], "B": [[1.31, 10.34, 2.0], [4.8, 7.29, 5.57], [0.64, 8.56, 3.48], [5.69, 9.28, 1.63], [1.25, 5.63, 6.72], [6.84, 1.15, 6.37], [6.25, 0.87, 2.27], [3.06, 0.89, 4.35], [7.79, 8.12, 0.86], [4.0, 0.35, 8.96], [3.43, 6.79, 9.34]], "Mg": [[6.51, 3.54, 6.21], [1.72, 4.82, 3.03], [3.09, 9.32, 7.29], [1.99, 3.85, 0.41], [4.36, 5.32, 0.52], [1.85, 7.32, 1.04], [9.41, 9.36, 5.64], [9.05, 5.27, 7.4], [10.04, 9.05, 0.71], [0.43, 1.19, 0.26], [0.25, 6.5, 9.36], [7.45, 3.04, 8.76], [9.85, 5.78, 1.28], [5.72, 5.78, 7.7], [5.55, 8.45, 9.59]], "N": [[1.31, 8.98, 2.37], [1.12, 2.54, 9.6], [10.68, 8.14, 4.54], [7.7, 8.5, 4.94], [4.73, 6.54, 9.35], [6.1, 6.84, 5.94], [7.39, 1.72, 2.5], [8.92, 5.99, 5.42], [1.73, 1.48, 4.36], [5.0, 1.35, 1.62], [6.3, 10.13, 2.58]], "O": [[5.81, 5.07, 1.59], [7.96, 6.69, 0.91], [3.82, 1.53, 5.36], [9.65, 2.49, 3.82], [6.6, 1.94, 7.43], [3.87, 6.5, 4.9], [9.34, 3.51, 8.52], [1.22, 3.15, 2.08], [2.23, 7.07, 9.64], [2.8, 4.02, 4.74], [4.29, 9.71, 8.81], [6.64, 2.76, 10.6], [2.61, 5.58, 1.41], [6.33, 8.38, 0.81], [0.36, 0.77, 7.66], [0.95, 5.74, 5.38], [4.8, 4.4, 6.39], [9.36, 9.44, 7.83], [3.58, 10.63, 3.53], [2.87, 0.77, 8.25], [3.96, 3.46, 0.05], [6.9, 8.48, 8.08], [7.14, 6.33, 3.4], [8.82, 0.04, 4.19], [8.35, 4.45, 1.77], [4.5, 8.56, 6.08], [0.07, 4.76, 10.49], [1.26, 8.98, 7.72], [7.37, 1.97, 5.24], [4.76, 1.18, 9.69], [2.33, 0.31, 1.28], [2.62, 5.59, 6.99], [8.53, 8.76, 1.93], [7.19, 4.63, 7.67], [0.01, 5.86, 3.08], [0.18, 0.46, 2.09], [8.33, 8.76, 10.27], [9.07, 6.9, 8.59], [4.34, 9.38, 1.31], [0.36, 5.53, 7.68], [0.05, 7.32, 0.43], [1.89, 2.79, 6.91], [9.45, 2.42, 0.22], [0.16, 10.18, 9.97], [6.58, 10.55, 6.24]], "Si": [[0.2, 9.98, 8.35], [7.52, 6.8, 4.92], [1.56, 1.79, 8.16], [3.56, 5.13, 5.74], [3.84, 0.13, 1.94], [10.3, 3.37, 9.77], [2.49, 2.54, 5.44], [5.06, 2.29, 0.17], [7.21, 5.62, 1.95], [10.33, 6.39, 4.59], [8.33, 1.58, 3.93], [8.41, 8.33, 8.69]]}}, "density": {"method": "The volume that VASP's r²SCAN+rVV10 gave after the learned potential's quench.", "known_error": "It was 4% from the measured density (root mean square) in 45 oxide glasses and dense films.", "g_per_cm3": 2.45}, "thermal_conductivity": {"method": "Calculated by the harmonic theory of Allen and Feldman, in r²SCAN+rVV10 without spin, by our plane-wave PAW DFT code. That relaxed the cell's atoms again at its volume, to 0.003 eV/Å, and found its force constants by perturbation theory, at 500 eV and Γ. They were interpolated to 4×4×4 wavevectors, with the long-ranged forces of the Born charges. A mode's diffusivity sums its couplings to the others by the heat flux, and we gave that sum's delta function a Gaussian's standard deviation of 1.6 meV, which is four spacings of the lower half of the modes. The modes have Bose–Einstein statistics, and the structure is frozen at every temperature. Anharmonicity, the long free paths of sound waves, any electrons' heat and a film's interfaces are left out.", "known_error": "It usually reads low, and it failed its check on films. For about 55 bulk oxide glasses at room temperature, it gave a median 0.8 of the measured value, and 0.65 to 1.1 for eight in ten. About a quarter of those were measured as diffusivities, which we multiplied by our own heat capacities. For 19 oxide and nitride films the median was 0.8 too, but that range was 0.5 to 1.6, and it predicted the changes between one laboratory's films no better than assuming none. In–Zn and In–Ga–Zn oxides read 0.45 to 0.75, and no oxide of Hf or Zr could be checked. Other temperatures are nearly unchecked, and the cold values can be much lower still, as Si₃N₄'s was at 100 K.", "at_300_k_w_per_m_k": 0.925, "along_x_y_and_z_at_300_k_w_per_m_k": [0.977, 0.888, 0.91], "by_temperature_w_per_m_k": {"100 K": 0.44, "150 K": 0.632, "200 K": 0.765, "250 K": 0.858, "300 K": 0.925, "400 K": 1.01, "500 K": 1.06, "600 K": 1.09}}, "dielectric_response": {"method": "Perturbation theory in r²SCAN+rVV10 by our DFT code, on a shifted 2×2×2 mesh, with the ions' part from the harmonic modes at Γ. One soft mode can dominate that part in a cell.", "known_error": "These weren't themselves checked against measurements. In 356 oxide cells both constants were a median 2% above those of a method in VASP, whose static constant erred by about 25% against measured oxides. That one was 1.6 to 1.8 times too high for five of nine films with much La or Zr, and only 0.4 to 0.6 of the four highest measured constants, those of Nb₂O₅, SrTa₂O₆, LaLuO₃ and a bismuth borate.", "electronic_dielectric_constant": 2.62, "static_dielectric_constant": 5.69, "mean_born_charges_e": {"Al": 2.63, "B": 1.94, "Mg": 1.98, "N": -1.96, "O": -1.71, "Si": 3.06}}, "notes_on_the_results": {"caution": ["In this cell, as last relaxed in r²SCAN+rVV10 by our DFT code, boron has only two neighbours within 2 Å at 2 of 11 sites. The learned potential's fast quench often leaves such atoms, which a real glass needn't have. In r²SCAN+rVV10, cells with them typically have a harmonic mode at 1,800 to 2,100 cm⁻¹, which cells without them lack."]}, "run_times": ["r²SCAN+rVV10 relaxation, perturbation theory with a field and Allen–Feldman sums in our DFT code (98 atoms): 475 s on 16 vCPUs (AMD EPYC)."]}